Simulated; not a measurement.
{"formula": "LiAu(IO3)4", "space_group": "P-1", "property": "spin–orbit splittings at the band edges", "method": {"name": "r²SCAN with spin–orbit coupling", "program": "dft", "known_error": "In our tests on 11 semiconductors with no atom heavier than tellurium, r²SCAN's split-off energies were typically 5% under the measured ones (in Carrier and Wei, arXiv:cond-mat/0403409), while its gaps are usually too narrow, and its spin splittings have had only one test against measurement (Sakano et al., arXiv:1205.3005)."}, "notes": ["The bands, and so the gap, were made self-consistent with spin–orbit coupling, with no atom moved.", "The crystal has an inversion, which with time reversal keeps every level twofold, so no band's spins are split.", "Coordinates of k are in the reciprocal axes of the conventional cell.", "The remaining notes are on the crystal's structure and ground state.", "In our tests on compounds of Rh, Ir, Pd, Pt or Au with oxygen or a halogen, the gap in r²SCAN+rVV10 was typically 30 to 50% narrower than HSE06's, which may itself be too wide."], "caution": "The crystal's structure or ground state is in some doubt; see the notes after the results.", "values": {"r²SCAN_gap_without_the_coupling_eV": 2.06, "r²SCAN_gap_with_the_coupling_eV": 2.09, "valence_top_at": "zone-boundary point k = (0, 0.5, 0)", "conduction_bottom_at": "Γ", "valence_spin_splitting_meV": 0, "valence_spin_splitting_coefficient_α_eV_Å": 0, "conduction_spin_splitting_meV": 0, "conduction_spin_splitting_coefficient_α_eV_Å": 0}, "structure": {"cell": {"a": 4.809, "b": 6.595, "c": 8.452, "alpha": 96.98, "beta": 87.92, "gamma": 86.04}, "sites": [["Li", "1a", 0, 0, 0], ["Au", "1c", 0, 0.5, 0], ["I", "2i", 0.0018, 0.3135, 0.3396], ["I", "2i", 0.4801, 0.1827, 0.7515], ["O", "2i", 0.1345, 0.2748, 0.1225], ["O", "2i", 0.1858, 0.0354, 0.7817], ["O", "2i", 0.3029, 0.4481, 0.8278], ["O", "2i", 0.2805, 1.1477, 0.403], ["O", "2i", 0.1599, 0.5582, 0.3831], ["O", "2i", 0.3334, 0.8418, 0.0744]], "relaxed_in": "r²SCAN+rVV10", "starting_structure": "a guess, made by putting other elements into another crystal's structure, and relaxing or resizing it with learned potentials"}, "ground_state": {"method": "r²SCAN+rVV10", "program": "dft", "energy_above_hull_meV_per_atom": 0, "magnetic_order": "none"}, "notes_on_the_results": {"notes": ["Without the coupling, neither edge is a threefold level that lies clear of the other bands, so no split-off energy is given.", "The remaining notes are on the crystal's structure and ground state.", "The crystal's relaxation moved far from the starting structure.", "The crystal's strongest bonds, judged by their lengths, formed layers before its relaxation, and now form a three-dimensional network."]}, "run_times": {"this_property": ["r²SCAN single point (18 atoms, 40 k-points): 17 s on 4 vCPUs (Intel Xeon).", "r²SCAN single point (18 atoms, 160 k-points): 20 s on 16 vCPUs (Intel Xeon).", "r²SCAN single point with band energies, 2 runs (18 atoms, 40 k-points): 7 s (bands at 45 k-points) and 17 s (bands at 155 k-points) on 16 vCPUs (Intel Xeon).", "r²SCAN single point with band energies (18 atoms, 40 k-points, bands at 15 k-points): 16 s on 4 vCPUs (Intel Xeon).", "r²SCAN+SOC single point with band energies (18 atoms, 40 k-points, with a search for the band edges over many further k-points): 20 s on 16 vCPUs (Intel Xeon).", "Together these used 19 vCPU-minutes."]}}